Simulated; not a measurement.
{"formula": "RbKAgAs", "space_group": "Ama2", "property": "spin–orbit splittings at the band edges", "method": {"name": "r²SCAN with spin–orbit coupling", "program": "dft", "known_error": "In our tests on 11 semiconductors with no atom heavier than tellurium, r²SCAN's split-off energies were typically 5% under the measured ones (in Carrier and Wei, arXiv:cond-mat/0403409), while its gaps are usually too narrow, and its spin splittings have had only one test against measurement (Sakano et al., arXiv:1205.3005)."}, "notes": ["The bands, and so the gap, were made self-consistent with spin–orbit coupling, with no atom moved.", "Coordinates of k are in the reciprocal axes of the conventional cell.", "The remaining notes are on the crystal's structure and ground state.", "The gap in r²SCAN+rVV10 is typically 20 to 30% too narrow, by our tests."], "values": {"r²SCAN_gap_without_the_coupling_eV": 1.53, "r²SCAN_gap_with_the_coupling_eV": 1.51, "valence_top_at": "near k = (0.03, 0.02, 1)", "conduction_bottom_at": "near k = (0, 0.04, 0)", "valence_spin_splitting_meV": 1, "valence_spin_splitting_coefficient_α_eV_Å": "under 0.05", "conduction_spin_splitting_meV": 1}, "structure": {"cell": {"a": 6.051, "b": 7.967, "c": 10.158}, "sites": [["Rb", "4b", 0.25, 0.142, 0], ["K", "4b", 0.25, 0.1434, 0.3415], ["Ag", "4a", 0, 0, 0.6728], ["As", "4b", 0.25, 0.2553, 0.6689]], "relaxed_in": "r²SCAN+rVV10", "starting_structure": "a calculated one from the Open Quantum Materials Database"}, "ground_state": {"method": "r²SCAN+rVV10", "program": "dft", "energy_above_hull_meV_per_atom": 6, "magnetic_order": "none"}, "notes_on_the_results": {"notes": ["Without the coupling, neither edge is a threefold level that lies clear of the other bands, so no split-off energy is given.", "Spins at the valence edge: the band's two branches lie 1.2 meV apart. The edge lies 0.034 Å⁻¹ from the zone-boundary point k = (0, 0, 1), where time reversal makes them meet, and under 1 meV higher than the band there. Near that point they have no splitting that is linear in k, or one with a coefficient under 0.05 eV Å. The fit gives about 0.021, which is too small to be resolved here.", "Spins at the conduction edge: the band's two branches lie within 1 meV of each other. The edge lies 0.033 Å⁻¹ from Γ, where time reversal makes them meet, and 1.7 meV lower than the band there. That is more than the splitting, so the edge has been moved by something else, and no linear coefficient describes it."]}, "run_times": {"this_property": ["r²SCAN single point, 2 runs (8 atoms): 11 s (36 k-points) and 19 s (150 k-points) on 4 vCPUs (Intel Xeon).", "r²SCAN single point with band energies, 2 runs (8 atoms, 36 k-points): 12 s (bands at 8 k-points) and 21 s (bands at 71 k-points) on 4 vCPUs (Intel Xeon).", "r²SCAN+SOC single point with band energies (8 atoms, 36 k-points, with a search for the band edges over many further k-points): 50 s on 16 vCPUs (Intel Xeon).", "Together these used 18 vCPU-minutes."]}}